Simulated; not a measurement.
{"formula": "Li2CuAs", "space_group": "P6_3/mmc", "property": "Seebeck coefficient against doping and temperature", "of": {"carriers": "electrons"}, "method": {"name": "Boltzmann equation at a constant relaxation time, on r²SCAN's bands with spin–orbit coupling", "program": "The DFT code and BoltzTraP2 26.3.1", "known_error": "In our tests on six undoped semimetals at 300 K, it had the wrong sign in four, and missed the measured coefficients by 9 to 177 μV/K. In later tests with the DFT code on ScAs and WSi₂, whose bands overlap by over 1 eV, it had the right signs, and missed their small coefficients by up to 7 μV/K. Our only test on a doped crystal whose bands overlap by over 0.1 eV in r²SCAN was Cu₃SbSe₄, which is really a semiconductor, and there it missed measured coefficients by up to 340 μV/K."}, "notes": ["BoltzTraP2 interpolated the bands from 588 k-points that symmetry leaves distinct, and misses further points near the edges by about 3 meV.", "Each mass is that of one parabolic band with as many electrons and the same conductivity or Seebeck coefficient. Those are of the electrons alone, and count the undoped crystal's own among them.", "The values without an axis are for grains of all orientations side by side.", "While one sign of carrier conducts, the coefficient depends on how the relaxation time changes with energy, and not on its length. The second set of values has scattering in proportion to the density of states, which in doped crystals missed measurements by more, nearly always falling short, and sometimes had the wrong sign. Among undoped semimetals it had the measured sign in CoSi, NbP, NbAs, TaAs and ScAs, but on r²SCAN's bands not in Fe₂VAl.", "Doping only moves the Fermi level in the static crystal's bands, which is crude at 10²¹ per cm³. Phonon drag and polarons are left out, and whether the crystal can be so doped or so heated isn't calculated."], "caution": "Some of these results are doubtful; see the notes after them.", "values": {"net_doping_per_cm3": [1e+18, 1e+19, 1e+20, 1e+21], "seebeck_coefficient_microvolt_per_K": {"300 K": [23, 23, 24, -12], "600 K": [35, 35, 34, -19], "900 K": [39, 39, 37, -21]}, "seebeck_coefficient_with_scattering_by_density_of_states_microvolt_per_K": {"300 K": [16, 15, 11, -3], "600 K": [-1, -2, -10, -14], "900 K": [-12, -13, -19, -22]}, "seebeck_coefficient_by_axis_microvolt_per_K": {"a": {"300 K": [32, 32, 34, -12], "600 K": [50, 50, 50, -16], "900 K": [59, 59, 58, -11]}, "c": {"300 K": [-19, -19, -19, -13], "600 K": [-38, -37, -37, -26], "900 K": [-54, -54, -53, -40]}}, "conductivity_over_relaxation_time_1e18_per_ohm_m_s": {"300 K": [89, 88, 84, 78], "600 K": [90, 89, 86, 80], "900 K": [93, 92, 89, 83]}, "conductivity_over_relaxation_time_by_axis_1e18_per_ohm_m_s": {"a": {"300 K": [110, 110, 100, 77], "600 K": [110, 110, 100, 78], "900 K": [110, 110, 110, 83]}, "c": {"300 K": [45, 45, 47, 82], "600 K": [46, 46, 48, 82], "900 K": [48, 48, 50, 83]}}, "undoped_seebeck_coefficient_microvolt_per_K": {"300 K": 23, "600 K": 35, "900 K": 39}, "undoped_seebeck_coefficient_with_scattering_by_density_of_states_microvolt_per_K": {"300 K": 16, "600 K": -1, "900 K": -12}, "undoped_seebeck_coefficient_by_axis_microvolt_per_K": {"a": {"300 K": 32, "600 K": 50, "900 K": 59}, "c": {"300 K": -19, "600 K": -38, "900 K": -54}}, "undoped_conductivity_over_relaxation_time_1e18_per_ohm_m_s": {"300 K": 89, "600 K": 90, "900 K": 93}, "undoped_conductivity_over_relaxation_time_by_axis_1e18_per_ohm_m_s": {"a": {"300 K": 110, "600 K": 110, "900 K": 120}, "c": {"300 K": 45, "600 K": 46, "900 K": 48}}, "undoped_carriers_of_each_sign_per_cm3": {"300 K": 4.8e+20, "600 K": 4.9e+20, "900 K": 5.2e+20}, "fermi_level_above_the_conduction_band_bottom_eV": {"300 K": [0.57, 0.57, 0.58, 0.84], "600 K": [0.57, 0.57, 0.59, 0.84], "900 K": [0.58, 0.58, 0.6, 0.84]}, "conductivity_mass_in_electron_masses": {"300 K": [0.3, 0.3, 0.31, 0.36], "600 K": [0.31, 0.31, 0.31, 0.36], "900 K": [0.31, 0.31, 0.32, 0.37]}, "seebeck_mass_in_electron_masses": {"300 K": [0.39, 0.39, 0.39, 0.41], "600 K": [0.39, 0.39, 0.39, 0.42], "900 K": [0.39, 0.39, 0.4, 0.43]}, "highest_power_factor_over_relaxation_time_1e10_W_per_m_K2_s": {"300 K": 1.2, "600 K": 3.0, "900 K": 3.6}, "doping_at_that_power_factor_per_cm3": {"300 K": 1e+21, "600 K": 1e+21, "900 K": 1e+21}, "seebeck_coefficient_at_that_power_factor_microvolt_per_K": {"300 K": -12, "600 K": -19, "900 K": -21}, "overlap_of_these_bands_eV": 0.7}, "structure": {"cell": {"a": 4.153, "c": 7.927}, "sites": [["Li", "4f", "1/3", "2/3", 0.5861], ["Cu", "2b", 0, 0, 0.25], ["As", "2c", "1/3", "2/3", 0.25]], "relaxed_in": "r²SCAN", "starting_structure": "a calculated one from the Materials Project"}, "ground_state": {"method": "r²SCAN", "program": "dft", "energy_above_hull_meV_per_atom": 0, "magnetic_order": "none"}, "notes_on_the_results": {"notes": ["The undoped crystal's own electrons and holes change the coefficient by 10 μV/K or more up to 10²⁰ per cm³ at 300 K, up to 10²⁰ at 600 K and up to 10²¹ at 900 K, and the second set's often at heavier doping and lower temperature too. Those values, of which some even have their sign reversed, hang on the overlap, and on giving electrons and holes the same relaxation time. r²SCAN can close a real gap. HSE06 gives these bands no gap.", "The bands have an overlap of 0.70 eV, against an overlap of 0.69 eV without spin–orbit coupling. A narrow gap or an overlap can change much with the method, and these results with it.", "Within 0.3 eV of their bottom, the conduction bands have minima at K (2 valleys). Valleys with a barrier of under 15 meV between them count as one.", "If the real crystal has a gap, even HSE06 may leave it too narrow or closed, since the structure was relaxed without one, which can move the bonds that set it.", "The undoped values hang on the overlap, and the coefficient above all on the assumption that electrons and holes have the same relaxation time. At 600 and 900 K the two sets disagree even in its sign, so the bands alone don't settle it.", "The highest power factor is sought among the dopings of 10¹⁷ to 10²¹ per cm³ that give the coefficient the carriers' own sign, and leave the Fermi level within 0.5 eV of the overlap. At 300, 600 and 900 K it is still rising at one of those limits. At 300, 600 and 900 K its coefficient is under 100 μV/K in size, so the carriers' own conduction of heat would leave a poor thermoelectric.", "The remaining notes are on the crystal's structure and ground state.", "Learned potentials relaxed some other structures of this formula and put them higher, and DFT didn't calculate them, so one may still be lower."]}, "run_times": {"this_property": ["r²SCAN+SOC single point with band energies, 4 runs (8 atoms, 600 k-points): from 11 s (bands at 36 k-points) to 20 s (bands at 236 k-points) on 16 vCPUs (AMD EPYC), summing to 61 s.", "BoltzTraP2, band interpolation and Boltzmann transport (8 atoms, 5 bands, 588 irreducible k-points): 31 s on 4 vCPUs (Intel Xeon).", "BoltzTraP2, band interpolation and search for valleys (8 atoms, 5 bands, 588 irreducible k-points): 31 s on 4 vCPUs (Intel Xeon).", "Together these used 20 vCPU-minutes."]}}